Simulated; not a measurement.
{"formula": "RbCu2BrCl2", "space_group": "P2_1/m", "property": "effective masses", "method": {"name": "r²SCAN+rVV10 without spin–orbit coupling or phonons, as the bare bands' conductivity masses, averaged over each edge's carriers at 300 K", "program": "The DFT code and BoltzTraP2 26.3.1", "known_error": "We have no test on bands as narrow as its holes', whose masses depend strongly on the functional, and whose real carriers often hop as small polarons, while in our tests the electrons' masses of 12 semiconductors were 8% off HSE06's."}, "notes": ["A carrier's mass is the harmonic mean over directions.", "The distance to the next band is the least at one k-point, among the states within 0.1 eV of the edge.", "Values are capped at 50 mₑ. A heavier mass is only rough, and the interpolation's noise can make it far too light.", "The remaining notes are on the crystal's structure and ground state.", "r²SCAN binds monovalent Cu in halides too weakly against divalent Cu and the metal, by 0.3 to 0.5 eV for each Cu atom in our tests against measurement. So it makes the real CuCl, CuBr and CuI unstable, and halides with less Cu too stable.", "r²SCAN+rVV10 puts Cu's and Ag's filled d levels too high, so such a compound's gap is typically 1 to 2 eV too narrow, and can close."], "values": {"electron_mass_mₑ": 0.47, "electron_masses_by_direction_mₑ": {"at 8° from [10−1]": 0.44, "at 10° from [101]": 0.48, "along b": 0.49}, "electron_density_of_states_mass_mₑ": 0.46, "effective_density_of_conduction_states_at_300_K_per_cm3": 7.7e+18, "conduction_bottom_at": "Γ", "distance_to_the_next_conduction_band_eV": 1.93, "hole_mass_mₑ": 11, "hole_masses_by_direction_mₑ": {"along c": 4.5, "along b": 19, "normal to the bc plane": "over 50"}, "hole_density_of_states_mass_mₑ": 12, "effective_density_of_valence_states_at_300_K_per_cm3": 9.8e+20, "valence_top_at": "Γ", "distance_to_the_next_valence_band_eV": 0.0}, "structure": {"cell": {"a": 7.499, "b": 5.275, "c": 7.751, "beta": 109.52}, "sites": [["Rb", "2e", 0.1629, 0.25, 0.3292], ["Cu", "4f", 0.3859, 0.4978, 0.8353], ["Br", "2e", 0.689, 0.25, 0.9145], ["Cl", "2e", 0.112, 0.25, 0.7417], ["Cl", "2e", 0.6202, 0.25, 0.4096]], "relaxed_in": "r²SCAN+rVV10", "starting_structure": "a calculated one, made by putting other elements into a structure from the Materials Project or the Crystallography Open Database and relaxing it with the learned potential PET-OMat"}, "ground_state": {"method": "r²SCAN+rVV10", "program": "dft", "energy_above_hull_meV_per_atom": 19, "magnetic_order": "none"}, "notes_on_the_results": {"notes": ["Holes, whose edge lies at Γ: 4.55 mₑ along c, 19.4 along b and 180 normal to the bc plane, with a harmonic mean of 10.8. Their density-of-states mass, with all bands and valleys, is 11.5 mₑ. At the edge's own wavevector, the next band lies 0.09 eV lower. Among the states within 0.1 eV of the edge, that vertical distance falls to zero."]}, "run_times": {"this_property": ["r²SCAN+rVV10 single point with band energies, 5 runs (12 atoms, 36 k-points): from 8 s (bands at 63 k-points) to 27 s (bands at 320 k-points) on 16 vCPUs, summing to 88 s.", "BoltzTraP2, band interpolation and Boltzmann transport (12 atoms, 9 bands, 453 irreducible k-points): 7 s on 4 vCPUs (Intel Xeon).", "Together these used 24 vCPU-minutes."]}}